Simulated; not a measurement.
{"formula": "BaMn2Al9", "space_group": "P6/mmm", "property": "magnetic ground state among collinear orders", "method": {"name": "r²SCAN", "program": "dft", "known_error": "On metals of V to Ni other than oxides and halides in our tests, it told rightly whether a magnet has a net moment or is an antiferromagnet in 82 of 96, made strong magnets' net moments 14% too large on average, and gave moments to 13 of 22 that have no magnetic order. Its competing phases and elements may have used any of our builds. Put on one zero, their energies agreed within 0.13 meV per atom in nine of ten, but about one magnetic run in fifty ended in another state."}, "notes": ["The moments are spins alone, and a site's is that within a sphere whose radius is about 0.4 of its atom's shortest bond.", "A label such as Al1 counts that element's sites, in the structure's order.", "Moments that are too large can reverse the polarisation's sign, as they do in iron.", "In our tests r²SCAN made most magnetic metals' net moments too large, a few by over half. A weak moment can be several times too large, and even a large one may not be real."], "caution": "Some of these results are doubtful; see the notes after them.", "structure": {"cell": {"a": 8.122, "c": 3.941}, "sites": [["Ba", "1a", 0, 0, 0], ["Mn", "2c", "1/3", "2/3", 0], ["Al", "3f", 0.5, 0, 0], ["Al", "6m", 0.216, 0.432, 0.5]], "relaxed_in": "r²SCAN", "starting_structure": "a calculated one from the Alexandria database"}, "values": {"magnetic_order": "ferromagnetic", "kind_of_order_is_decided_in_this_method": true, "net_moment_μB_per_formula_unit": 3.8, "magnetisation_T": 0.2, "site_moments_μB": {"Ba": -0.04, "Mn": 1.96, "Al1": -0.05}, "spin_polarisation_at_fermi_level_percent": -41, "list_of_orders": [{"order": "parallel spins", "energy_meV_per_magnetic_atom": 0}, {"order": "spins opposed in none of the Mn–Mn pairs at 3.94 Å and all at 4.69 Å", "energy_meV_per_magnetic_atom": 40}, {"order": "spins opposed in none of the Mn–Mn pairs at 3.94 Å and 2/3 at 4.69 Å", "energy_meV_per_magnetic_atom": 77}, {"order": "spins opposed in none of the Mn–Mn pairs at 3.94 Å and 1/3 at 4.69 Å", "energy_meV_per_magnetic_atom": 81}, {"order": "spins opposed in all of the Mn–Mn pairs at 3.94 Å and none at 4.69 Å", "energy_meV_per_magnetic_atom": 213}]}, "ground_state": {"method": "r²SCAN", "program": "dft", "energy_above_hull_meV_per_atom": 38}, "notes_on_the_results": {"notes": ["By their coarse meshes of k-points, the list's energies can be several meV off.", "The polarisation is averaged over about 0.1 eV, and is negative since it favours the minority spin.", "This is the lowest state found from 14 collinear starts. The list's distances and energies, per Mn, are from rougher runs with fewer k-points, on the structure relaxed from parallel spins. With the two compared states relaxed and with the full k-points, the best other state lies 40 meV per Mn higher. The list leaves out further states, from +231 up."]}}